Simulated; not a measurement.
{"formula": "LiLaPu2N4", "space_group": "Cmcm", "property": "electric field gradients and quadrupole couplings", "method": {"name": "r²SCAN", "program": "dft", "known_error": "These runs use the DFT code's usual PAW data, as the ground state did."}, "notes": ["The gradients are for atoms at rest. Vzz is the tensor's principal value of largest size. A coupling is the size of eQVzz/h, for the isotope's tabulated quadrupole moment Q (Stone, IAEA, INDC(NDS)-0833, 2021). A site's number counts its element's sites in the structure's order.", "Spin–orbit coupling is left out, which can move the gradients at and beside Pu. In our tests it moved some heavy elements' by next to nothing, and Bi's in Bi₂Se₃ by over half.", "The gradients are those of the magnetic state, whose order, uneven filling of the orbitals or slight distortion can give a site a gradient or an asymmetry that the structure's symmetry forbids. Where it makes a site's atoms differ, the largest is given. An NQR line leaves out the hyperfine field of that order, which would split it.", "The remaining notes are on the crystal's structure and ground state.", "A partly filled 5f shell has several states in r²SCAN, and a calculation can end in one that is up to 0.1 eV per atom above the lowest, with another gap and another ranking of the magnetic orders. In our tests, r²SCAN's volumes for metals with moments on plutonium ran from 6% too small to 10% too large.", "The ground state's moments on plutonium are the spins alone, without the orbital moments that spin–orbit coupling brings. The real moments on plutonium, and their order, may be quite different, and in many such metals they vanish.", "DFT can miss strong correlation in the 5f bands of plutonium, so the real states at the Fermi level may be quite different.", "r²SCAN can give a metal moments that are too large, or that the real one lacks, and can choose the wrong order."], "caution": "Some of these results are doubtful; see the notes after them.", "structure": {"cell": {"a": 3.523, "b": 11.356, "c": 11.372}, "sites": [["Li", "4c", 0, 0.1657, 0.25], ["La", "4c", 0, 0.8964, 0.25], ["Pu", "8f", 0, 0.3685, 0.5577], ["N", "4a", 0, 0, 0], ["N", "4c", 0, 0.5612, 0.25], ["N", "8f", 0, 0.266, 0.1106]], "relaxed_in": "r²SCAN", "starting_structure": "a calculated one from the Alexandria database"}, "values": {"sites": {"Li": {"Vzz_1e21_V_per_m2": 0.06, "asymmetry": 0.1, "isotope": "7Li", "quadrupole_coupling_size_MHz": 0.054, "highest_NQR_line_MHz": 0.027}, "La": {"Vzz_1e21_V_per_m2": 6.98, "asymmetry": 0.23, "isotope": "139La", "quadrupole_coupling_size_MHz": 34.8, "highest_NQR_line_MHz": 7.41}, "Pu": {"Vzz_1e21_V_per_m2": null}, "N1": {"Vzz_1e21_V_per_m2": 3.51, "asymmetry": 0.0, "Vzz_axis": "at 90° to its shortest bond (to Pu)", "isotope": "14N", "quadrupole_coupling_size_MHz": 1.73, "highest_NQR_line_MHz": 1.3}, "N2": {"Vzz_1e21_V_per_m2": -0.83, "asymmetry": 0.45, "Vzz_axis": "along c", "isotope": "14N", "quadrupole_coupling_size_MHz": 0.41, "highest_NQR_line_MHz": 0.353}, "N3": {"Vzz_1e21_V_per_m2": -1.51, "asymmetry": 0.25, "Vzz_axis": "towards a neighbouring Li", "isotope": "14N", "quadrupole_coupling_size_MHz": 0.746, "highest_NQR_line_MHz": 0.606}}}, "ground_state": {"method": "r²SCAN", "program": "dft", "energy_above_hull_meV_per_atom": 0, "magnetic_order": "antiferromagnetic"}, "notes_on_the_results": {"notes": ["In 10²¹ V/m², Vzz comes out as +22.7 (asymmetry 0.11) at Pu. That isn't given as a value, since the f shell may be partly filled, and this calculation can't be relied on for which of its orbitals are filled.", "At Li and La, a coarser mesh of k-points may change the gradient by up to a quarter, or by 0.04 × 10²¹ V/m² where it is small.", "The remaining notes are on the crystal's structure and ground state.", "The ground state's bands, in r²SCAN, touch or overlap only slightly, and that functional can close a real gap."]}, "run_times": {"this_property": ["r²SCAN single point with electric field gradients, 3 runs (16 atoms, 768 k-points, spin-polarised): 2.5 to 5.3 min each on 16 vCPUs (Intel Xeon), summing to 12 min.", "r²SCAN search for the lowest filling of the orbitals with electric field gradients (16 atoms, 768 k-points, spin-polarised): 23 min on 16 vCPUs (Intel Xeon).", "r²SCAN single point with electric field gradients on a coarser k-mesh as a check, 3 runs (16 atoms, 450 k-points, spin-polarised): 92 s to 2.9 min each on 16 vCPUs (Intel Xeon), summing to 6.0 min.", "r²SCAN search for the lowest filling of the orbitals with electric field gradients on a coarser k-mesh as a check (16 atoms, 450 k-points, spin-polarised): 11 min on 16 vCPUs (Intel Xeon).", "Together these used 14 vCPU-hours."]}}